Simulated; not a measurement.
{"formula": "Na3Cd2NpS6", "space_group": "C2/m", "property": "effective masses", "method": {"name": "r²SCAN without spin–orbit coupling or phonons, as the bare bands' conductivity masses, averaged over each edge's carriers at 300 K", "program": "The DFT code and BoltzTraP2 26.3.1"}, "notes": ["A carrier's mass is the harmonic mean over directions.", "The distance to the next band is the least at one k-point, among the states within 0.1 eV of the edge.", "The moments are held in their order, which a real crystal may have lost at 300 K. Another order, even of nearly the same energy, can halve or double a heavy mass.", "In reality an actinide's 5f bands are much changed by spin–orbit coupling and by correlation, which are left out, so the figures for any edge that is made of them are only a rough guide.", "The remaining notes are on the crystal's structure and ground state.", "A partly filled 5f shell has several states in r²SCAN, and a calculation can end in one that is up to 0.1 eV per atom above the lowest, with another gap and another ranking of the magnetic orders.", "The ground state's moments on neptunium are the spins alone, without the orbital moments that spin–orbit coupling brings. The real moments on neptunium, and their order, may be quite different, or they may vanish.", "r²SCAN puts the filled 5f levels of neptunium too high and the empty ones too low, so the real gap may be much wider than r²SCAN's.", "With spin–orbit coupling a gap in r²SCAN is usually too narrow, so it needn't be nearer the real one than the gap without.", "r²SCAN can choose the wrong magnetic order, or give one to a crystal that really has none."], "caution": "Some of these results are doubtful; see the notes after them.", "structure": {"cell": {"a": 6.687, "b": 11.59, "c": 7.047, "beta": 108.43}, "sites": [["Na", "2a", 0, 0, 0], ["Na", "4g", 0, 0.3296, 0], ["Cd", "4h", 0, 0.1665, 0.5], ["Np", "2d", 0, 0.5, 0.5], ["S", "4i", 0.2545, 0, 0.7276], ["S", "8j", 0.2376, 0.3387, 0.729]], "relaxed_in": "r²SCAN", "starting_structure": "a calculated one from the Alexandria database"}, "values": {"electron_mass_mₑ": 4.9, "electron_masses_by_direction_mₑ": {"along a": 2.7, "along b": 6.4, "normal to the ab plane": 12}, "electron_density_of_states_mass_mₑ": 6.1, "effective_density_of_conduction_states_at_300_K_per_cm3": 3.8e+20, "distance_to_the_next_conduction_band_of_its_spin_eV": 0.01, "hole_mass_mₑ": 3.8, "hole_masses_by_direction_mₑ": {"along a": 2.6, "along b": 2.8, "normal to the ab plane": 27}, "hole_density_of_states_mass_mₑ": 5.1, "effective_density_of_valence_states_at_300_K_per_cm3": 2.9e+20, "distance_to_the_next_valence_band_of_its_spin_eV": 0.11}, "ground_state": {"method": "r²SCAN", "program": "dft", "energy_above_hull_meV_per_atom": 47, "magnetic_order": "antiferromagnetic"}, "notes_on_the_results": {"notes": ["The gap of these bands, 0.88 eV, is well under HSE06's, 1.55, so their edges may be other states than the real ones, or have other shapes.", "The magnetic cell is twice as large as the crystal's primitive cell. That folds the bands, so the next band can be the same one, brought from another wavevector."], "on_the_method": {"known_error": "We have no test on magnets or on bands as narrow as its electrons' and holes', whose masses depend strongly on the functional, and whose real carriers often hop as small polarons."}}, "run_times": {"this_property": ["r²SCAN single point with band energies, 6 runs (24 atoms, 80 k-points, spin-polarised): from 82 s (bands at 38 k-points) to 12 min (bands at 320 k-points) on 16 vCPUs (Intel Xeon), summing to 31 min.", "BoltzTraP2, band interpolation and Boltzmann transport (24 atoms, 20 bands, 407 irreducible k-points): 6 s on 4 vCPUs (AMD EPYC).", "Together these used 8.2 vCPU-hours."]}}